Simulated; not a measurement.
{"formula": "RaCaFe4O8", "space_group": "P-31m", "property": "refractive index and optical absorption", "method": {"name": "r²SCAN+U by independent particles, moved to HSE06's gap, without excitons, local fields, phonons or spin–orbit coupling", "program": "dft", "known_error": "We have no test on magnets, and in our tests on 54 other crystals with direct gaps over 1.2 eV, it missed the refractive index measured below the gap by 3% on average."}, "notes": ["In a magnet one shift for all transitions is crude, and those within an ion's own shell, which colour many such crystals, are missing.", "The onsets share the error of HSE06's gap. In our tests on 44 magnetic insulators of 3d metals, HSE06 missed the measured gap, mostly an edge of absorption, by 0.7 eV on average, and was usually too wide.", "The remaining notes are on the crystal's structure and ground state.", "Nearly all the compounds of Ra from which the hull is built are copies of like elements' compounds, so a missing competing phase is likelier than usual.", "In our tests on oxides, the gap in r²SCAN with a U missed measured ones by 0.5 eV on average, and was about as often too wide as too narrow.", "r²SCAN+U can choose the wrong magnetic order, or give one to a crystal that really has none."], "structure": {"cell": {"a": 5.448, "c": 7.708}, "sites": [["Ra", "1a", 0, 0, 0], ["Ca", "1b", 0, 0, 0.5], ["Fe", "4h", "1/3", "2/3", 0.241], ["O", "2c", "1/3", "2/3", 0], ["O", "6k", 0.3359, 0, 0.3055]], "relaxed_in": "r²SCAN+U (U = 2.5 eV on Fe)", "starting_structure": "a guess, made by putting other elements into another crystal's structure, with its cell estimated from like compounds, by learned potentials and a fit to DFT's volumes"}, "values": {"refractive_index_at_long_wavelengths": 1.99, "electronic_permittivity": 3.97, "refractive_index_at_589_nm": 2.05, "refractive_index_at_589_nm_by_polarisation": {"across c": 2.04, "along c": 2.08}, "birefringence_at_long_wavelengths": 0.025, "birefringence_at_589_nm": 0.033, "abbe_number": 22, "onset_of_direct_absorption_at_1_per_μm_eV": 4.72, "onset_above_band_gap_eV": 0.02, "onset_of_direct_absorption_at_10_per_μm_eV": 4.81, "direct_absorption_at_589_nm_per_μm": 0, "efficiency_of_an_ideal_solar_cell_0.5_μm_thick_by_direct_absorption_percent": 0.0}, "ground_state": {"method": "r²SCAN+U", "program": "dft", "energy_above_hull_meV_per_atom": 0, "magnetic_order": "antiferromagnetic"}, "notes_on_the_results": {"notes": ["Every transition is moved up by 1.09 eV, which makes the least direct gap 4.70 eV, as in HSE06. That is also its band gap.", "The transition across r²SCAN+U's least direct gap, at M, is weak: its Kane energy 2|p|²/m is 0.11 eV, as a mean over polarisations (0.12 across c and 0.08 along c). The first transition at that point whose mean Kane energy is 1 eV or more lies 1.12 eV higher.", "The polarisations' onsets lie close together: their spread, from where one reaches 1 per μm to where all do, is 0.02 eV.", "Up to 12 eV, the mean ε₂, smoothed by 0.1 eV, has peaks of 6.8 at 5.4 eV, 2.8 at 8.1 eV, 2.7 at 9.4 eV and 2.8 at 10.7 eV."]}, "run_times": {"this_property": ["HSE06 single point with band energies (14 atoms, 24 k-points, bands at 1 k-point, spin-polarised): 43 s on 16 vCPUs (Intel Xeon).", "r²SCAN+U single point with independent-particle optics, 2 runs (14 atoms, 245 k-points, spin-polarised): 30 s (1 k-point for the optics, 55 empty bands) and 11 min (73 empty bands, k·p interpolation between the k-points) on 16 vCPUs (Intel Xeon).", "Together these used 3.2 vCPU-hours."]}}